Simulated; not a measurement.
{"material": "amorphous SiO₂/largely crystalline HfO₂ with an oxide layer of 50% Ge and 50% Zr", "family": "dipole layers between amorphous silica and largely crystalline hafnia", "design": {"dopant": "Ge", "codopant": "Zr", "share": 50}, "added_cations_1e14_per_cm2": {"Ge": 3.63, "Zr": 3.63}, "method": "Learned potentials made this structure. NEP89 quenched the two films, and PET-MAD relaxed them, and then, with every mass set to 25 u, melted the middle of the stack at 5000 K, held it at 3200 K for 4.5 ps, cooled it to 1400 K in 9 ps and then to 100 K, and relaxed it. r²SCAN at 500 eV (PAW, Γ point, dipole correction) then relaxed it for up to 12 steps, towards 0.12 eV/Å. Atoms tagged 0 stayed where the potentials put them, and those tagged 2 moved as one body. The undoped stacks' and crystalline oxides' values were calculated beforehand in the DFT code, with the same PAW files. A threshold shift is the vacuum step of a blank, which is the same stack with a layer of HfO₂, less this stack's.", "check_against_measurements": "This method missed its check: for six elements, differences between mean shifts were 0.32 V off, where 0.25 was allowed and predicting no change gives 0.44. That supports a large change's direction, and not its size. The other quantities are unchecked. No measured shift was compared for Ge. No measured shift was compared for Zr.", "limits": "There is no silicon channel, gate metal or fixed charge, and the layer was put at the interface by hand. The potentials have no explicit long-range electrostatics. PET-MAD's energies favour large dipoles more than r²SCAN's do, so it probably exaggerates differences between layers. The slab's free faces can set its gap. The melt's height is fixed by an assumed volume for each oxide, which the added thickness mostly repeats.", "note": "This is one small glass. Its step scatters from glass to glass by 0.6 to 1.2 V, depending on the layer, so only the mean of many is a prediction. A state's shares are as the DFT code divides it among the atoms, and another division would give other shares.", "zero_of_the_shifts": "The blank only adds HfO₂ to HfO₂, which should shift nothing, yet its vacuum step lies 0.26 ± 0.05 V from that of the stack with no layer, for an unknown cause. So the zero of these shifts is unsure by about that much, and those from the blank were mostly more negative than the measured ones. This layer's mean shift is negative from the blank and positive from the stack with no layer, so the calculation doesn't show which way it moves a threshold.", "threshold_shift_of_all_cells_V": {"mean": -0.046, "standard_error": 0.062, "cells": 127, "mean_from_the_stack_with_no_layer": 0.218}, "r2SCAN": {"vacuum_step_hafnia_less_silica_eV": -1.33, "slab_gap_eV": 4.178, "highest_filled_state_shares": {"O": 0.96, "Si": 0.0, "Hf": 0.04, "Ge": 0.0, "Zr": 0.0}, "lowest_empty_state_shares": {"O": 0.54, "Si": 0.01, "Hf": 0.3, "Ge": 0.09, "Zr": 0.05}, "threshold_shift_V": 0.332, "largest_force_left_eV_per_angstrom": 0.071, "dopants": {"Ge": {"effective_coordination_number": 3.93, "oxygen_bond_angstrom": 1.748, "share_of_its_oxygens_on_Si": 0.13, "share_of_its_oxygens_on_Hf": 0.8}, "Zr": {"effective_coordination_number": 4.86, "oxygen_bond_angstrom": 2.053, "share_of_its_oxygens_on_Si": 0.37, "share_of_its_oxygens_on_Hf": 0.58}}, "Si_O_Si_bridges": 42, "oxygens_on_one_Si": 12, "O_O_bonds": 0}, "structure_from_the_learned_potentials": {"cell_angstrom": [10.5, 10.5, 29.0], "elements": "O O Si Si Si Si O Si O O O Si O O O O O O O O Si Si Si Si O O O O O O O Si O O O O O O Si O Si O O O Si Si Si Si O O Si Si Si O O O Si O O O O O O Si Si Si O O O O O O Hf O O O Hf O Hf O O Hf Hf O Hf O O O O Hf O Hf Hf O O O O O O O O O O O O O O O O Hf O O Hf Hf O Hf O O O O Hf Hf Hf O Hf Hf Hf Hf O O O O O O Hf O O O O Hf Hf O O Hf O Ge Zr O O O Ge O O Ge O O Zr Zr O O O O Zr O O Ge O O", "tags": "010000111110011101010010010000100010011011011011111011111011000100110000112111222221222122211122112221212111111212222112121212211211222112112121111111111111111111111111", "positions_angstrom": [[1.488, 1.186, 6.822], [4.004, 1.52, 9.825], [5.208, 3.607, 6.166], [2.001, 6.512, 8.387], [0.108, 1.765, 7.516], [2.524, 10.424, 6.596], [1.013, 3.652, 10.836], [8.621, 1.093, 11.223], [5.367, 5.184, 12.45], [3.825, 9.646, 14.553], [3.857, 3.28, 11.754], [10.142, 4.735, 7.816], [2.964, 9.984, 8.115], [9.199, 7.693, 9.977], [4.28, 9.448, 10.056], [7.416, 0.896, 12.27], [0.076, 7.246, 5.022], [0.88, 4.104, 16.931], [6.92, 10.474, 6.034], [5.943, 0.989, 15.692], [5.449, 0.636, 6.368], [6.545, 5.991, 6.307], [4.128, 4.866, 11.45], [3.738, 6.014, 6.031], [5.057, 3.62, 7.782], [6.695, 4.08, 9.857], [7.717, 6.801, 5.552], [5.443, 2.107, 5.689], [2.614, 6.814, 5.198], [1.752, 9.341, 5.664], [2.465, 7.328, 9.71], [5.653, 4.68, 8.845], [9.348, 0.839, 7.007], [1.266, 7.563, 7.391], [6.823, 8.759, 10.373], [9.539, 5.99, 6.996], [3.376, 6.123, 7.616], [4.793, 7.274, 11.116], [1.135, 4.884, 11.913], [9.103, 8.836, 6.137], [6.273, 7.821, 11.551], [0.446, 1.712, 9.154], [10.342, 3.314, 7.036], [10.069, 1.616, 11.774], [8.21, 3.794, 10.263], [9.23, 7.217, 5.951], [3.658, 1.768, 11.372], [5.864, 0.191, 17.178], [4.426, 5.042, 9.856], [9.178, 4.465, 9.124], [0.728, 2.074, 10.734], [4.172, 0.146, 8.993], [3.477, 8.166, 10.679], [8.285, 2.181, 10.081], [8.308, 4.224, 11.824], [2.639, 8.748, 11.929], [9.276, 7.082, 11.493], [7.96, 9.428, 8.231], [2.041, 1.294, 11.451], [9.006, 10.22, 10.48], [6.523, 4.466, 5.74], [3.907, 4.44, 5.603], [3.986, 0.092, 5.848], [8.271, 9.018, 9.731], [1.427, 7.761, 5.774], [8.323, 10.082, 6.805], [0.476, 10.095, 13.677], [2.649, 5.519, 11.77], [5.176, 6.732, 5.84], [1.083, 5.178, 8.427], [6.45, 5.825, 7.958], [5.37, 0.556, 7.988], [6.583, 4.379, 18.68], [2.182, 0.153, 20.084], [7.534, 4.201, 22.155], [9.223, 0.601, 20.262], [7.357, 1.4, 19.909], [8.323, 4.96, 17.353], [7.534, 7.982, 23.534], [0.539, 6.736, 21.953], [4.034, 4.207, 22.165], [5.785, 5.318, 22.439], [4.032, 7.985, 23.54], [3.698, 8.171, 19.402], [5.784, 0.074, 22.447], [0.534, 4.206, 22.165], [9.284, 1.436, 23.927], [5.648, 2.772, 19.659], [2.283, 1.441, 23.934], [4.034, 2.737, 23.558], [5.784, 1.438, 23.925], [9.224, 9.921, 17.729], [9.446, 8.464, 14.563], [6.897, 3.284, 14.19], [2.284, 9.134, 23.971], [2.284, 3.886, 23.978], [3.752, 3.466, 15.336], [3.572, 7.318, 16.223], [9.28, 3.882, 23.976], [0.537, 9.46, 22.155], [4.026, 1.488, 21.972], [7.242, 0.184, 18.096], [2.282, 6.691, 23.918], [6.038, 8.66, 12.893], [7.532, 1.484, 21.969], [0.063, 3.543, 19.36], [10.448, 5.96, 11.555], [5.835, 5.411, 20.287], [10.29, 1.291, 18.016], [4.146, 6.331, 19.724], [4.613, 0.808, 17.962], [4.022, 6.736, 21.954], [9.568, 3.184, 17.409], [0.536, 7.984, 23.539], [5.786, 9.129, 23.966], [2.284, 0.079, 22.452], [7.534, 9.456, 22.148], [2.421, 5.453, 15.459], [10.169, 10.104, 16.006], [4.032, 9.461, 22.155], [4.414, 5.14, 16.17], [0.534, 2.736, 23.559], [4.122, 1.486, 19.771], [9.285, 6.686, 23.907], [1.765, 4.512, 18.731], [9.284, 5.317, 22.439], [2.284, 5.324, 22.443], [0.577, 1.628, 19.829], [5.72, 0.283, 20.381], [5.787, 3.883, 23.977], [8.091, 3.057, 19.047], [2.389, 5.532, 20.337], [5.782, 6.689, 23.905], [0.536, 1.488, 21.972], [7.534, 2.734, 23.555], [3.694, 4.986, 18.151], [8.369, 6.557, 14.534], [9.283, 9.127, 23.964], [2.468, 9.571, 17.122], [1.94, 8.88, 18.871], [9.286, 0.073, 22.448], [7.558, 6.731, 11.765], [7.532, 6.73, 21.951], [2.506, 10.269, 13.169], [6.002, 5.789, 15.105], [0.375, 0.825, 14.959], [7.136, 5.104, 13.307], [5.934, 6.175, 17.753], [1.516, 6.781, 18.006], [4.256, 0.769, 12.499], [3.836, 9.032, 16.163], [2.454, 2.66, 19.37], [8.124, 2.169, 16.506], [6.67, 2.651, 15.756], [7.907, 9.796, 14.516], [10.458, 9.016, 18.882], [7.478, 6.542, 16.412], [1.771, 3.514, 15.043], [5.793, 3.619, 16.939], [5.504, 9.174, 16.712], [2.041, 1.375, 14.593], [0.991, 4.255, 13.386], [6.35, 10.444, 13.632], [9.542, 8.167, 12.615], [8.505, 8.248, 16.751], [1.78, 6.851, 16.266], [10.382, 2.431, 15.419], [0.652, 7.633, 15.282]]}, "structure_after_r2SCAN": {"cell_angstrom": [10.5, 10.5, 29.0], "elements": "O O Si Si Si Si O Si O O O Si O O O O O O O O Si Si Si Si O O O O O O O Si O O O O O O Si O Si O O O Si Si Si Si O O Si Si Si O O O Si O O O O O O Si Si Si O O O O O O Hf O O O Hf O Hf O O Hf Hf O Hf O O O O Hf O Hf Hf O O O O O O O O O O O O O O O O Hf O O Hf Hf O Hf O O O O Hf Hf Hf O Hf Hf Hf Hf O O O O O O Hf O O O O Hf Hf O O Hf O Ge Zr O O O Ge O O Ge O O Zr Zr O O O O Zr O O Ge O O", "tags": "010000111110011101010010010000100010011011011011111011111011000100110000112111222221222122211122112221212111111212222112121212211211222112112121111111111111111111111111", "positions_angstrom": [[1.488, 1.186, 6.822], [4.005, 1.512, 9.829], [5.208, 3.607, 6.166], [2.001, 6.512, 8.387], [0.108, 1.765, 7.516], [2.524, 10.424, 6.596], [1.071, 3.603, 10.788], [8.645, 1.048, 11.192], [5.378, 5.165, 12.429], [3.906, 9.501, 14.503], [3.871, 3.229, 11.798], [10.142, 4.735, 7.816], [2.964, 9.984, 8.115], [9.235, 7.649, 9.935], [4.314, 9.431, 10.032], [7.454, 0.79, 12.244], [0.076, 7.246, 5.022], [0.96, 3.95, 16.858], [6.92, 10.474, 6.034], [6.021, 0.85, 15.594], [5.449, 0.636, 6.368], [6.545, 5.991, 6.307], [4.135, 4.808, 11.451], [3.738, 6.014, 6.031], [5.057, 3.62, 7.782], [6.701, 4.076, 9.852], [7.717, 6.801, 5.552], [5.443, 2.107, 5.689], [2.614, 6.814, 5.198], [1.752, 9.341, 5.664], [2.474, 7.317, 9.704], [5.653, 4.68, 8.845], [9.348, 0.839, 7.007], [1.266, 7.563, 7.391], [6.891, 8.738, 10.394], [9.539, 5.99, 6.996], [3.376, 6.123, 7.616], [4.858, 7.214, 10.992], [1.164, 4.819, 11.879], [9.103, 8.836, 6.137], [6.316, 7.737, 11.502], [0.44, 1.681, 9.147], [10.342, 3.314, 7.036], [10.071, 1.614, 11.754], [8.209, 3.746, 10.239], [9.23, 7.217, 5.951], [3.66, 1.726, 11.38], [5.959, 0.043, 17.073], [4.41, 4.975, 9.856], [9.181, 4.432, 9.117], [0.747, 2.033, 10.718], [4.172, 0.146, 8.993], [3.538, 8.124, 10.633], [8.251, 2.13, 10.058], [8.342, 4.16, 11.796], [2.729, 8.654, 11.919], [9.305, 7.003, 11.439], [7.96, 9.428, 8.231], [2.048, 1.244, 11.443], [9.08, 10.186, 10.453], [6.523, 4.466, 5.74], [3.907, 4.44, 5.603], [3.986, 0.092, 5.848], [8.323, 8.992, 9.713], [1.427, 7.761, 5.774], [8.323, 10.082, 6.805], [0.541, 9.977, 13.614], [2.667, 5.477, 11.767], [5.176, 6.732, 5.84], [1.083, 5.178, 8.427], [6.45, 5.825, 7.958], [5.37, 0.556, 7.988], [6.676, 4.191, 18.596], [2.304, -0.031, 19.992], [7.645, 3.992, 22.046], [9.317, 0.389, 20.127], [7.453, 1.22, 19.811], [8.406, 4.821, 17.291], [7.646, 7.773, 23.425], [0.65, 6.527, 21.843], [4.146, 3.998, 22.055], [5.896, 5.109, 22.329], [4.144, 7.776, 23.431], [3.825, 7.988, 19.301], [5.896, -0.135, 22.338], [0.646, 3.997, 22.055], [9.395, 1.228, 23.818], [5.746, 2.578, 19.56], [2.395, 1.232, 23.825], [4.145, 2.528, 23.449], [5.896, 1.23, 23.815], [9.329, 9.77, 17.702], [9.513, 8.334, 14.528], [6.925, 3.184, 14.089], [2.396, 8.925, 23.862], [2.396, 3.677, 23.868], [3.832, 3.318, 15.23], [3.658, 7.156, 16.158], [9.392, 3.673, 23.867], [0.648, 9.251, 22.045], [4.138, 1.279, 21.862], [7.336, 0.063, 17.977], [2.394, 6.482, 23.808], [6.042, 8.51, 12.874], [7.644, 1.275, 21.86], [0.164, 3.366, 19.299], [10.477, 5.884, 11.504], [5.936, 5.2, 20.202], [10.376, 1.15, 17.923], [4.278, 6.147, 19.598], [4.7, 0.648, 17.85], [4.134, 6.527, 21.845], [9.644, 3.036, 17.32], [0.648, 7.775, 23.43], [5.898, 8.92, 23.857], [2.396, -0.13, 22.343], [7.646, 9.247, 22.039], [2.483, 5.31, 15.366], [10.214, 9.977, 15.947], [4.144, 9.252, 22.045], [4.472, 4.984, 16.084], [0.645, 2.528, 23.45], [4.223, 1.29, 19.675], [9.397, 6.478, 23.797], [1.862, 4.329, 18.66], [9.396, 5.108, 22.329], [2.395, 5.115, 22.334], [0.692, 1.458, 19.728], [5.825, 0.088, 20.269], [5.899, 3.674, 23.868], [8.192, 2.881, 18.96], [2.518, 5.346, 20.237], [5.894, 6.48, 23.796], [0.647, 1.28, 21.862], [7.646, 2.526, 23.446], [3.774, 4.794, 18.045], [8.433, 6.444, 14.508], [9.394, 8.918, 23.855], [2.563, 9.413, 17.059], [2.063, 8.692, 18.798], [9.397, -0.136, 22.338], [7.599, 6.647, 11.706], [7.644, 6.521, 21.841], [2.583, 10.157, 13.148], [6.084, 5.668, 15.077], [0.438, 0.691, 14.902], [7.162, 5.033, 13.272], [5.996, 6.015, 17.733], [1.616, 6.608, 17.935], [4.277, 0.698, 12.468], [3.932, 8.869, 16.105], [2.555, 2.471, 19.276], [8.188, 2.077, 16.384], [6.721, 2.527, 15.645], [7.951, 9.636, 14.461], [10.597, 8.858, 18.799], [7.544, 6.42, 16.394], [1.835, 3.378, 14.967], [5.863, 3.473, 16.852], [5.608, 9.018, 16.628], [2.119, 1.23, 14.592], [1.019, 4.15, 13.333], [6.402, 10.302, 13.586], [9.578, 8.064, 12.579], [8.588, 8.116, 16.724], [1.857, 6.699, 16.195], [10.448, 2.301, 15.331], [0.735, 7.515, 15.23]]}, "run_times": ["melt and quench of 2 cells with the learned potential PET-MAD, 64 runs (168 atoms): 2,109 to 6,136 s each on 4 vCPUs (AMD EPYC, Intel Xeon).", "r²SCAN relaxation, 128 runs (168 atoms): 109 to 1,569 s each on 16 vCPUs (AMD EPYC, Intel Xeon).", "HSE06 single point, 4 runs (168 atoms): 424 to 1,477 s each on 16 vCPUs (AMD EPYC, Intel Xeon)."]}